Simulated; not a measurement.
{"formula": "FrPbCl3", "space_group": "P4/mbm", "property": "refractive index and optical absorption", "method": {"name": "r²SCAN+rVV10 by independent particles, moved to HSE06's gap, without excitons, local fields, phonons or spin–orbit coupling", "program": "dft", "known_error": "In our tests on 54 crystals with direct gaps over 1.2 eV, it missed the refractive index measured below the gap by 3% on average, while Abbe numbers were about a quarter too high, and absorption near the edge was often only half the measured."}, "notes": ["If p, d or f levels of Pb form a band edge, spin–orbit coupling mixes them, which can shrink the spread between polarisations.", "The onsets share the error of HSE06's gap. In our tests on 56 compounds of Tl, Pb or Bi, HSE06 without spin–orbit coupling missed the measured gap by 0.5 eV on average, and was usually too wide.", "If this is a halide perovskite, its gap with the coupling is far too narrow: in our tests by 0.5 eV with germanium, and in static cubic cells by 1.1 to 2.1 with tin and 1.5 with lead.", "The remaining notes are on the crystal's structure and ground state.", "Nearly all the compounds of Fr from which the hull is built are copies of like elements' compounds, so a missing competing phase is likelier than usual.", "Without spin–orbit coupling, the gap in r²SCAN+rVV10 of a halide of Tl or Pb is typically about 10% too narrow.", "With spin–orbit coupling a gap in r²SCAN+rVV10 is usually too narrow, so it needn't be nearer the real one than the gap without."], "caution": "Some of these results are doubtful; see the notes after them.", "values": {"refractive_index_at_long_wavelengths": 1.93, "electronic_permittivity": 3.74, "refractive_index_at_589_nm": 2.02, "refractive_index_at_589_nm_by_polarisation": {"across c": 2.01, "along c": 2.05}, "birefringence_at_long_wavelengths": 0.025, "birefringence_at_589_nm": 0.041, "abbe_number": 12, "onset_of_direct_absorption_at_1_per_μm_eV": 2.99, "onset_above_band_gap_eV": 0.12, "onset_of_direct_absorption_at_10_per_μm_eV": 3.79, "direct_absorption_at_589_nm_per_μm": 0, "efficiency_of_an_ideal_solar_cell_0.5_μm_thick_by_direct_absorption_percent": 5.0}, "structure": {"cell": {"a": 7.863, "c": 5.714}, "sites": [["Fr", "2c", 0, 0.5, 0.5], ["Pb", "2a", 0, 0, 0], ["Cl", "2b", 0, 0, 0.5], ["Cl", "4g", 0.1997, 0.6997, 0]], "relaxed_in": "r²SCAN+rVV10", "starting_structure": "a guess, made by putting other elements into another crystal's structure, with its cell estimated from like compounds, by learned potentials and a fit to DFT's volumes"}, "ground_state": {"method": "r²SCAN+rVV10", "program": "dft", "energy_above_hull_meV_per_atom": 2, "magnetic_order": "none"}, "notes_on_the_results": {"notes": ["Every transition is moved up by 0.38 eV, which makes the least direct gap 2.86 eV, as in HSE06. That is also its band gap.", "The transition across r²SCAN+rVV10's least direct gap, at Z, is allowed: its Kane energy 2|p|²/m is 3.13 eV, as a mean over polarisations (0.00 across c and 9.4 along c).", "Some polarisation reaches 1 per μm at 2.89 eV, and at 3.05 eV all of them do, a spread of 0.17 eV. By axis, it is first reached at 3.05 eV across c and 2.89 eV along c.", "Up to 10 eV, the mean ε₂, smoothed by 0.1 eV, has a peak of 3.8 at 6.1 eV.", "Sunlight (AM1.5G) offers 2.7 mA/cm² above the band gap of 2.86 eV, of which a film 500 nm thick on a mirror, with no reflection at its front, absorbs 2.1. With only the radiative loss of a perfect absorber with that gap, a film's efficiency would be 5.0%.", "Spin–orbit coupling, which is left out, narrows the least direct gap by 1.14 eV, and may move the onsets by as much. The absorption at 589 nm could then be much stronger. The Abbe number would be lower, with the edge so near to blue light. A solar cell's efficiency could be far from this one."]}, "run_times": {"this_property": ["HSE06 single point with band energies (10 atoms, 36 k-points, bands at 1 k-point): 14 s on 32 vCPUs (Intel Xeon).", "r²SCAN+rVV10 single point with independent-particle optics, 2 runs (10 atoms, 48 k-points): 33 s (1 k-point for the optics, 21 empty bands) and 5.2 min (61 empty bands, k·p interpolation between the k-points) on 4 vCPUs (Intel Xeon).", "Together these used 30 vCPU-minutes."]}}